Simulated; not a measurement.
{"formula": "BaCa3Mg8", "space_group": "R3m", "property": "Bader charges", "method": {"name": "r²SCAN, with Bader's analysis of the density", "program": "our DFT code", "known_error": "In our tests on over 100 crystals, our DFT code's and VASP's mean charges of an element differed by 0.01 e in the median, and by about 0.3 e at most, in perchlorates, where our DFT code's match a calculation with all the electrons."}, "notes": ["Sites are numbered by element in the order of the structure's list, and are given only where an element's atoms differ by 0.05 e or more.", "A Bader charge is not an oxidation state: in a salt it's usually smaller, and in an alloy it also counts how the atoms share the space.", "Our own script averages the atoms' charges, and gives any maximum of the density on a bond between two like atoms of a non-metal or metalloid to those atoms.", "Electrons between the atoms, as in an electride, count as an atom's unless the density has a maximum there."], "structure": {"cell": {"a": 6.311, "c": 31.041}, "sites": [["Ba", "3a", 0, 0, 0], ["Ca", "3a", 0, 0, 0.1261], ["Ca", "3a", 0, 0, 0.4991], ["Ca", "3a", 0, 0, 0.6224], ["Mg", "3a", 0, 0, 0.3114], ["Mg", "3a", 0, 0, 0.8124], ["Mg", "9b", 0.1656, 0.8344, 0.3978], ["Mg", "9b", 0.1681, 0.8319, 0.8933]], "relaxed_in": "r²SCAN", "starting_structure": "a calculated one from the Alexandria database"}, "values": {"mean_charges_e": {"Ba": 0.87, "Ca": 1.25, "Mg": -0.58}, "charges_of_unlike_sites_e": {"Mg1": -0.57, "Mg2": -0.73, "Mg3": -0.54, "Mg4": -0.57}, "mean_basin_volumes_Å3": {"Ba": 32.9, "Ca": 18.7, "Mg": 33.5}}, "ground_state": {"method": "r²SCAN", "program": "our DFT code", "energy_above_hull_meV_per_atom": 16, "magnetic_order": "none"}, "run_times": {"this_property": ["Our DFT code, r²SCAN single point with Bader charges (12 atoms, 256 k-points): 32 s on 4 vCPUs (AMD EPYC)."]}}